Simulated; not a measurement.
{"formula": "Ba2AlNpS6", "space_group": "Fm-3m", "property": "orbital make-up of the electronic states", "method": {"name": "r²SCAN, with Löwdin's projections of the states", "program": "our DFT code", "known_error": "In our tests on 61 crystals, our DFT code and VASP agreed within 0.05 eV on a centre and 1 point on a share nine times in ten, but another choice of orbitals often changes a share by 10 to 60% of itself, and typically moves a centre by 0.1 eV, or by 0.3 for an early metal's d and 0.7 for a metal's p."}, "notes": ["Our DFT code projects the states on free atoms' orbitals, made orthogonal by Löwdin's method, and our own script averages over energy, so counts and shares are approximate.", "A shell's centre is the mean energy of the middle 80% of its filled states, over all its element's atoms, and its marks are the means around their 10% and 90% points. Its count includes its share of the bonds, so a formally empty shell has one too.", "In reality the 5f states of Np are much changed by spin–orbit coupling and by correlation, which are left out, so their figures are only a rough guide.", "Densities of states are of both spins, and are converged to about 5%, except beside narrow peaks and in dips. Those at the Fermi level are averaged over about 0.1 eV, so beside a steep edge they take in its tail.", "The rest of the states lies in shells that aren't named, such as most elements' outer s, or in no orbital, as between the atoms. Most metals' empty p shells aren't projected on, so their neighbours' counts and shares take in part of that weight.", "The empty d shell of Ba is projected on for the shares, and not for the counts.", "The d shells of Ba and Np are wide enough to take in part of the neighbours' states, so their weight in the filled states and at the Fermi level can be too high.", "These states are calculated without spin–orbit coupling, which would split Ba 5p.", "The remaining notes are on the crystal's structure and ground state.", "A partly filled 5f shell has several states in r²SCAN, and a calculation can end in one that is up to 0.1 eV per atom above the lowest, with another gap and another ranking of the magnetic orders.", "The ground state's moments on neptunium are the spins alone, without the orbital moments that spin–orbit coupling brings. The real moments on neptunium, and their order, may be quite different, or they may vanish.", "r²SCAN puts the filled 5f levels of neptunium too high and the empty ones too low, which can close a gap, and then makes its magnetic order unreliable.", "r²SCAN can give a metal moments that are too large, or that the real one lacks, and can choose the wrong order."], "values": {"filled_shells": {"Ba 5p": {"electrons_per_atom": 6.0, "centre_eV": -13.02, "lower_mark_eV": -13.5, "upper_mark_eV": -12.3}, "Al 3p": {"electrons_per_atom": 1.8, "centre_eV": null, "lower_mark_eV": null, "upper_mark_eV": -3.5}, "Np 6d": {"electrons_per_atom": 2.8, "centre_eV": null, "lower_mark_eV": null, "upper_mark_eV": -2.3}, "Np 5f": {"electrons_per_atom": 4.0, "centre_eV": -1.59, "lower_mark_eV": -2.8, "upper_mark_eV": -0.3}, "S 3p": {"electrons_per_atom": 4.8, "centre_eV": -2.56, "lower_mark_eV": -4.6, "upper_mark_eV": -1.0}}, "states_at_the_fermi_level_per_eV_per_atom": 0.17, "mean_states_per_eV_per_atom_in_ranges_from_the_fermi_level": {"−1.5 to 0 eV": 0.53, "−0.3 to 0 eV": 0.27, "0 to 0.3 eV": 0.24, "0 to 1.5 eV": 0.52}, "shares_at_the_fermi_level_percent": {"Np 5f": 64, "S 3p": 23, "Al 3p": 3, "Np 6d": 2, "Ba 5d": 1, "the rest": 7}, "states_at_the_fermi_level_per_eV_per_atom_of_its_element": {"Ba 5d": 0.011, "Al 3p": 0.045, "Np 6d": 0.032, "Np 5f": 1.13, "S 3p": 0.067}}, "structure": {"cell": {"a": 9.92}, "sites": [["Ba", "8c", 0.25, 0.25, 0.25], ["Al", "4a", 0, 0, 0], ["Np", "4b", 0.5, 0.5, 0.5], ["S", "24e", 0.2411, 0, 0]], "relaxed_in": "r²SCAN", "starting_structure": "a calculated one from the Alexandria database"}, "ground_state": {"method": "r²SCAN", "program": "our DFT code", "energy_above_hull_meV_per_atom": 126, "magnetic_order": "ferromagnetic"}, "notes_on_the_results": {"notes": ["Part of Al 3p lies far down, among the s bands, which pull its lower mark down to −13.1 eV, and can pull its centre too, which comes out at −7.86 eV, so neither is given as a value.", "Part of Np 6d lies far down, among the s bands, which pull its lower mark down to −12.7 eV, and can pull its centre too, which comes out at −5.07 eV, so neither is given as a value.", "Energies are from the Fermi level, and states are counted down to −12 eV, or −17 for Ba 5p, Al 3p, Np 6d and S 3p. A shell may have gaps between its marks, so its centre is a mean and needn't be a level. Weight in a distant band can pull a mark far out, and the centre too.", "Within 1.5 eV of the Fermi level the density of states, per eV and atom and averaged over about 0.1 eV, is highest (1.30) at −1.45 eV. Within 1.5 eV of the Fermi level it is lowest (0.16) at −0.05 eV."]}, "run_times": {"this_property": ["Our DFT code, r²SCAN single point with density of states, 2 runs (10 atoms, 6×6×6 k-mesh, 12×12×12 k-mesh for the density of states, spin-polarised): 26 s to 2.1 min each on 16 vCPUs (Intel Xeon).", "Of these, the runs added for the analysis of the shells (methods run: r²SCAN) used 33 vCPU-minutes.", "Of these, the runs added for the analysis of the Fermi level (methods run: r²SCAN) used 6.9 vCPU-minutes.", "A calculation may also rest on runs that weren't added for it."]}}